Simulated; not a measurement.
{"formula": "Rb2NaAl6F21", "space_group": "C2", "property": "point defect", "of": {"defect": "Na vacancy"}, "method": {"name": "r²SCAN supercell at one k-point, searched from several starting structures in PBEsol, corrected for its size, and set against HSE06's band edges", "program": "VASP 6.6.1, with our DFT code for the band edges and the permittivity, and pydefect 0.10.1 for the correction"}, "notes": ["The remaining notes are on the crystal's structure and ground state.", "The gap of a halide in r²SCAN is typically 25 to 35% too narrow, by our tests."], "caution": "Some of these results are doubtful; see the notes after them.", "structure": {"cell": {"a": 12.044, "b": 6.976, "c": 10.148, "beta": 113.19}, "sites": [["Rb", "4c", 0.1369, 0, 0.9066], ["Na", "2a", 0, 0.4787, 0], ["Al", "4c", 0.0635, 0.4653, 0.6909], ["Al", "4c", 0.1867, 0.7162, 0.3069], ["Al", "4c", 0.1867, 0.2156, 0.3099], ["F", "2b", 0, 0.5127, 0.5], ["F", "4c", 0.0347, 0.6492, 0.2863], ["F", "4c", 0.0525, 0.2841, 0.3395], ["F", "4c", 0.1076, 0.224, 0.1252], ["F", "4c", 0.1231, 0.4226, 0.8757], ["F", "4c", 0.1454, 0.9649, 0.3118], ["F", "4c", 0.1401, 0.7172, 0.12], ["F", "4c", 0.1603, 0.2835, 0.6642], ["F", "4c", 0.1754, 0.6498, 0.7119], ["F", "4c", 0.2305, 0.7047, 0.4989], ["F", "4c", 0.2308, 0.4658, 0.3133]], "relaxed_in": "r²SCAN", "starting_structure": "a calculated one from the Open Quantum Materials Database"}, "values": {"stable_charges": null, "transition_levels": null, "formation_energy_with_fermi_level_at_valence_band_top_eV": null, "formation_energy_with_fermi_level_in_mid_gap_eV": null}, "ground_state": {"method": "r²SCAN", "program": "our DFT code", "energy_above_hull_meV_per_atom": 1, "magnetic_order": "none"}, "notes_on_the_results": {"notes": ["By its imaginary polar vibration the perfect crystal would distort at 0 K, and these numbers are for the undistorted form.", "Charges from +3 to −1 were calculated, in a supercell of 90 atoms whose images lie 10.1 Å apart. There, at one mean-value k-point, away from Γ, VASP relaxed 16 defect structures with PBEsol, and then, with r²SCAN, the best at each charge that the defect held. A relaxation stops, often at its first step in the second functional, once it is predicted to gain under 4 meV more in the first or 8 meV in the second, and that gain is counted. One that runs out of steps may have up to 50 meV left. The size correction (after Kumagai and Oba) uses a static permittivity taken as 4.8 to 11.7 by axis. In our DFT code's perturbation theory with r²SCAN a polar vibration is imaginary, at 25i cm⁻¹, so the crystal has no static permittivity of its own, and that vibration is taken as real and very soft.", "The band edges are HSE06's, by our DFT code, 9.6 eV apart. Aligned by the mean electrostatic potential, HSE06's valence-band top lies 1.14 eV below r²SCAN's, and its conduction-band bottom 0.19 eV above r²SCAN's, whose gap is 8.24 eV with the supercell's settings. Unless it is said below, a deep level stays put while those edges move, so its depth changes by that edge's shift.", "The defect's levels aren't settled, since at a charge of +3 a run didn't finish or didn't settle.", "The study goes on without counting those runs of the defect, so none of the numbers below is settled. As the Fermi level rises through the gap, the defect's charge goes from 0 to −1. (0/−1) lies 3.16 eV above the valence-band top and 6.41 eV below the conduction-band bottom: its hole traps itself on a single F (one with 1 Al and 2 Rb neighbours). That comes from the closed shell's own orbital, counted from the band edge, which avoids the self-interaction that spreads such a carrier. This level moves with that edge, so HSE06's shift is no part of its depth. A missing state could only deepen the acceptor level.", "At a charge of −1, its 6 nearest F (at first 2.27 to 2.34 Å away) move about 0.15 Å outwards. At a charge of 0 the defect has the trapped hole. 94% of its orbital is on one F. The F's bond to Al, of 1.72 Å, lengthens by 0.34 Å, and its 2 bonds to Rb, of 2.76 to 2.85 Å, lengthen by between 0.24 and 0.33 Å.", "Formation energy, not settled: −0.55 eV with the Fermi level in mid-gap (1.07 eV at the valence-band top and −5.34 eV at the conduction-band bottom), under the conditions of growth that favour the defect most, with a chemical potential, counted from the element at 0 K, of −5.37 eV for Na, in equilibrium with F₂ gas at 1000 K and 1 bar, solid AlF₃ from the Materials Project, solid Rb₂NaAl₃F₁₂ from the Materials Project and solid RbAlF₄ from the Materials Project. Under the conditions that favour it least, it costs 4.33 eV more. Where the energy is below zero, the defect would form until it had moved the Fermi level. These energies put the crystal 1 meV per atom above its competing phases of other formulas, which is within the functional's error, so it is taken as level with them, which narrows the chemical potentials' range or fixes them.", "At a charge of 0 the defect can capture an electron from the conduction-band bottom, which frees 6.41 eV. Its luminescence isn't settled, since its levels aren't, so these numbers are only for information. The atoms then move, by 5.7 amu^½ Å in mass-weighted distance, and give 2.32 eV to phonons, so the emission peaks at 4.09 eV. Of that relaxation, 0.69 eV is the correction for the cell's size, mostly for the ions' polarisation beyond it. The motion and its forces are only those within the cell. By the forces that set off that motion, the phonons' mean energy is 50 meV, and so the Huang–Rhys factor is 46. That makes the band 0.80 eV wide at half its height in the cold, and 0.93 eV at 300 K. The two states' parabolas cross 1.8 eV up, which is the classical barrier to capture without light. Any error in HSE06's gap passes into these energies.", "At a charge of +3 at least one starting structure didn't settle, or rearranged the whole cell, and is left out.", "These further numbers aren't settled. A state at a charge of +2 isn't counted, since this method can't put a further, loosely held hole on the same footing as the trapped first one. If it is counted, then by r²SCAN's own states, at +3, +2, +1, 0 and −1, without the trapped one, (+2/0) lies 0.74 eV above the valence-band top."], "on_the_method": {"known_error": "This sort of defect wasn't checked systematically, but donors' levels deeper than 0.1 eV were 0.4 eV from measured ones on average, and anion vacancies' 0.6 eV; formation energies were 0.5 eV off for Schottky and Frenkel pairs, nearly all in halides, and a like calculation of neutral oxygen vacancies was 0.8 eV off."}}, "run_times": {"this_property": ["Our DFT code, r²SCAN single point (30 atoms, 24 k-points): 16 s on 4 vCPUs (Intel Xeon).", "Our DFT code, HSE06 single point with band energies (30 atoms, 15 k-points, bands at 1 k-point): 95 s on 16 vCPUs (Intel Xeon).", "Our DFT code, r²SCAN single point with band energies (30 atoms, 63 k-points, bands at 4 k-points): 8 s on 16 vCPUs (AMD EPYC).", "Our DFT code, r²SCAN DFPT Γ-point phonons, permittivity and Born charges with their ground state (30 atoms, 24 k-points, further k-points of its own for the field's response): 1.7 min on 16 vCPUs (Intel Xeon).", "pydefect, finite-size charge corrections, 26 runs: 2 to 4 s each on 4 vCPUs, summing to 64 s.", "Its runs, timed or not, include those on the perfect crystal, and any on an element, but not those behind its hull of competing phases."]}}